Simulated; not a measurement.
{"material": "Li(110) on Pd₂Si(10−11) (Fe₂P structure)", "family": "metal films on ceramics with which they would react", "design": {"metal": "Li(110)", "substrate": "Pd2Si(10-11)"}, "interface": "Li(110) on Pd₂Si(10−11) (Fe₂P structure)", "metal_structure": "bcc", "model": "A clean film on a clean face, at 0 K. It is strained to a common cell with at least six of its atoms to a layer, and never to a smaller one or a multiple of that, even where the two lattices match, so it usually meets the face at many different sites. The work of adhesion is the work to part them, or twice the metal's surface energy if that is less. The contact angle follows from it by the Young–Dupré equation.", "method": "r²SCAN+rVV10 with PAW at 450 eV, in the DFT code. The learned potential PET-MAD searched for the face's reconstruction and the film's placing, and DFT relaxed the lowest that it found, with the ceramic's lower half held and the film's outer layers rigid. There is no dipole correction. Each material's crystal and surface energy, and an insulator's band edges, were calculated once beforehand, and aren't among this design's timed runs.", "check_against_measurements": {"summary": "This method failed its check. On 45 pairs that would react, changes in the work of adhesion were 1.3 J/m² from those of liquid drops, mostly read at second hand, where 0.45 was allowed and predicting none gives 0.94. Under half of the large changes had the right sign. The drops' works were divided by 0.78, for temperature. A real drop lies on the products of its reaction, while this film lies on the unreacted crystal. The angle was not scored, and the height and any barrier are unchecked.", "properties": {}}, "caution": "Some of these results are doubtful; see the notes after them.", "work_of_adhesion_J_per_m2": 1.1, "work_to_part_J_per_m2": 2.29, "work_to_part_before_sides_relax_J_per_m2": 2.77, "work_to_part_by_PET_MAD_J_per_m2": 2.06, "given_back_as_sides_relax_J_per_m2": {"film": 0.35, "ceramic": 0.13}, "contact_angle_degrees": 0, "metal_surface_energy_J_per_m2": 0.55, "ceramic_surface_energy_mean_of_both_faces_J_per_m2": 1.93, "first_layer_above_highest_ceramic_atom_angstrom": 1.07, "first_layer_to_nearest_ceramic_atom": {"Li–Pd": {"least_angstrom": 2.37, "mean_angstrom": 2.63, "film_atoms": 10, "film_atoms_near_the_least": 5, "near_means_within_angstrom": 0.35}, "Li–Si": {"least_angstrom": 2.48, "mean_angstrom": 2.67, "film_atoms": 10, "film_atoms_near_the_least": 8, "near_means_within_angstrom": 0.35}}, "in_the_top_angstrom_of_a_cell_of_the_bare_face": "2 Pd and 2 Si", "area_angstrom2": 85.1, "film_principal_strains": [0.0418, -0.0426], "angle_as_laid_between_film_shortest_in_plane_bond_and_face_shortest_repeat_degrees": 41.2, "k_mesh": [4, 2, 1], "crystals": ["Pd₂Si is indexed in P-62m, with a = 6.460 Å, c = 3.479 Å, as DFT relaxed it. It started from the Crystallography Open Database's entry 9017376, which PET-MAD relaxed first."], "structure_relaxed_by_PET_MAD": {"cell_angstrom": [[-4.493, 5.801, 0.0], [-10.181, -5.801, 0.0], [0.0, 0.0, 27.927]], "elements": ["Pd", "Pd", "Pd", "Pd", "Pd", "Pd", "Si", "Si", "Pd", "Pd", "Si", "Si", "Si", "Si", "Pd", "Pd", "Pd", "Pd", "Pd", "Pd", "Pd", "Pd", "Pd", "Pd", "Si", "Si", "Pd", "Pd", "Si", "Si", "Si", "Si", "Pd", "Pd", "Pd", "Pd", "Pd", "Pd", "Pd", "Pd", "Pd", "Pd", "Si", "Si", "Pd", "Pd", "Si", "Si", "Si", "Si", "Pd", "Pd", "Pd", "Pd", "Li", "Li", "Li", "Li", "Li", "Li", "Li", "Li", "Li", "Li", "Li", "Li", "Li", "Li", "Li", "Li", "Li", "Li", "Li", "Li", "Li", "Li", "Li", "Li", "Li", "Li", "Li", "Li", "Li", "Li", "Li", "Li", "Li", "Li", "Li", "Li", "Li", "Li", "Li", "Li"], "positions_angstrom": [[-10.584, -0.358, 5.5], [-3.247, -0.358, 5.5], [-5.583, 1.277, 5.825], [-8.427, -4.524, 5.825], [-11.185, -4.386, 6.166], [-8.341, 1.415, 6.166], [-9.874, -2.426, 6.376], [-7.03, 3.374, 6.376], [-12.352, -1.913, 6.878], [-5.015, -1.913, 6.878], [-3.288, 1.673, 6.707], [-10.625, 1.673, 6.707], [-14.265, -0.186, 7.255], [-6.928, -0.186, 7.255], [-4.877, 3.381, 7.457], [-7.721, -2.42, 7.457], [-9.458, -0.333, 8.05], [-2.121, -0.333, 8.05], [-4.834, 0.491, 8.306], [-12.172, 0.491, 8.306], [-10.018, -3.676, 8.591], [-7.174, 2.124, 8.591], [-2.618, 2.236, 9.062], [-9.955, 2.236, 9.062], [-11.46, -1.576, 9.264], [-4.123, -1.576, 9.264], [-3.864, 4.757, 9.69], [-6.71, -1.04, 9.713], [-4.972, 2.445, 9.746], [-7.809, -3.335, 9.742], [-1.298, 0.622, 10.277], [-8.622, 0.637, 10.298], [-9.402, -1.657, 10.523], [-6.545, 4.152, 10.533], [-3.923, 0.398, 10.956], [-11.251, 0.424, 10.902], [-6.525, 1.306, 11.302], [-9.382, -4.507, 11.249], [-11.66, -3.048, 11.674], [-8.791, 2.823, 11.698], [-4.185, 3.128, 11.953], [-7.007, -2.717, 11.993], [-13.096, -0.706, 12.317], [-5.758, -0.701, 12.427], [-8.259, -0.344, 12.82], [-0.944, -0.312, 12.951], [-9.316, -2.604, 12.799], [-6.514, 3.254, 12.826], [-2.871, 1.235, 12.99], [-10.205, 1.207, 12.955], [-10.977, -1.008, 13.402], [-3.687, -1.0, 13.595], [-5.202, 1.448, 13.849], [-8.188, -4.497, 13.833], [-17.821, 3.431, 14.453], [-17.453, 0.495, 15.422], [-16.267, -2.18, 15.26], [-20.68, -0.188, 15.347], [-18.206, -4.035, 14.367], [-23.389, -1.662, 15.095], [-20.677, -2.6, 14.534], [-21.03, -5.428, 15.458], [-25.582, -3.612, 14.41], [-14.293, -0.047, 15.224], [-12.694, -1.153, 17.459], [-15.976, 1.948, 17.534], [-15.666, -0.969, 17.775], [-19.13, 1.965, 17.213], [-18.642, -1.339, 17.246], [-17.548, -4.183, 17.422], [-21.591, -1.232, 17.749], [-20.4, -3.853, 17.649], [-24.433, -1.084, 17.754], [-23.21, -3.934, 16.964], [-18.205, 3.28, 19.97], [-17.426, 0.38, 19.97], [-16.646, -2.52, 19.97], [-20.361, 0.38, 19.97], [-19.581, -2.52, 19.97], [-23.296, 0.38, 19.97], [-22.516, -2.52, 19.97], [-21.737, -5.421, 19.97], [-25.451, -2.52, 19.97], [-14.491, 0.38, 19.97], [-12.634, -1.07, 22.427], [-16.348, 1.83, 22.427], [-15.569, -1.07, 22.427], [-19.283, 1.83, 22.427], [-18.504, -1.07, 22.427], [-17.724, -3.97, 22.427], [-21.438, -1.07, 22.427], [-20.659, -3.97, 22.427], [-24.373, -1.07, 22.427], [-23.594, -3.97, 22.427]]}, "structure_relaxed_by_DFT": {"cell_angstrom": [[-4.493, 5.801, 0.0], [-10.181, -5.801, 0.0], [0.0, 0.0, 27.927]], "elements": ["Pd", "Pd", "Pd", "Pd", "Pd", "Pd", "Si", "Si", "Pd", "Pd", "Si", "Si", "Si", "Si", "Pd", "Pd", "Pd", "Pd", "Pd", "Pd", "Pd", "Pd", "Pd", "Pd", "Si", "Si", "Pd", "Pd", "Si", "Si", "Si", "Si", "Pd", "Pd", "Pd", "Pd", "Pd", "Pd", "Pd", "Pd", "Pd", "Pd", "Si", "Si", "Pd", "Pd", "Si", "Si", "Si", "Si", "Pd", "Pd", "Pd", "Pd", "Li", "Li", "Li", "Li", "Li", "Li", "Li", "Li", "Li", "Li", "Li", "Li", "Li", "Li", "Li", "Li", "Li", "Li", "Li", "Li", "Li", "Li", "Li", "Li", "Li", "Li", "Li", "Li", "Li", "Li", "Li", "Li", "Li", "Li", "Li", "Li", "Li", "Li", "Li", "Li"], "positions_angstrom": [[-10.584, -0.358, 5.5], [-3.247, -0.358, 5.5], [-5.583, 1.277, 5.825], [-8.427, -4.524, 5.825], [-11.185, -4.386, 6.166], [-8.341, 1.415, 6.166], [-9.874, -2.426, 6.376], [-7.03, 3.374, 6.376], [-12.352, -1.913, 6.878], [-5.015, -1.913, 6.878], [-3.288, 1.673, 6.707], [-10.625, 1.673, 6.707], [-14.265, -0.186, 7.255], [-6.928, -0.186, 7.255], [-4.877, 3.381, 7.457], [-7.721, -2.42, 7.457], [-9.458, -0.333, 8.05], [-2.121, -0.333, 8.05], [-4.834, 0.491, 8.306], [-12.172, 0.491, 8.306], [-10.018, -3.676, 8.591], [-7.174, 2.124, 8.591], [-2.618, 2.236, 9.062], [-9.955, 2.236, 9.062], [-11.46, -1.576, 9.264], [-4.123, -1.576, 9.264], [-3.847, 4.761, 9.675], [-6.707, -1.025, 9.699], [-4.966, 2.455, 9.729], [-7.8, -3.325, 9.722], [-1.257, 0.615, 10.241], [-8.6, 0.636, 10.29], [-9.396, -1.659, 10.494], [-6.54, 4.155, 10.503], [-3.916, 0.397, 10.927], [-11.24, 0.414, 10.872], [-6.497, 1.325, 11.296], [-9.349, -4.494, 11.23], [-11.655, -3.083, 11.678], [-8.785, 2.808, 11.693], [-4.188, 3.142, 11.92], [-7.007, -2.721, 11.947], [-13.098, -0.69, 12.325], [-5.755, -0.694, 12.408], [-8.256, -0.337, 12.77], [-0.982, -0.276, 12.857], [-9.306, -2.591, 12.775], [-6.499, 3.272, 12.814], [-2.902, 1.229, 12.95], [-10.2, 1.192, 12.9], [-10.972, -1.005, 13.374], [-3.688, -0.997, 13.564], [-5.174, 1.479, 13.842], [-8.171, -4.479, 13.803], [-17.748, 3.43, 14.401], [-17.505, 0.507, 15.397], [-16.281, -2.162, 15.244], [-20.78, -0.158, 15.287], [-18.203, -4.014, 14.338], [-23.394, -1.738, 15.076], [-20.615, -2.574, 14.452], [-21.005, -5.418, 15.425], [-25.56, -3.668, 14.361], [-14.291, -0.092, 15.12], [-12.674, -1.165, 17.4], [-16.013, 1.94, 17.5], [-15.665, -0.954, 17.739], [-19.179, 1.955, 17.168], [-18.672, -1.337, 17.191], [-17.609, -4.144, 17.412], [-21.574, -1.203, 17.74], [-20.475, -3.851, 17.652], [-24.405, -1.076, 17.736], [-23.266, -3.968, 16.946], [-18.196, 3.28, 19.941], [-17.417, 0.38, 19.941], [-16.638, -2.52, 19.941], [-20.352, 0.38, 19.941], [-19.573, -2.52, 19.941], [-23.287, 0.38, 19.941], [-22.508, -2.52, 19.941], [-21.728, -5.421, 19.941], [-25.442, -2.52, 19.941], [-14.482, 0.38, 19.941], [-12.625, -1.07, 22.397], [-16.339, 1.83, 22.397], [-15.56, -1.07, 22.397], [-19.274, 1.83, 22.397], [-18.495, -1.07, 22.397], [-17.716, -3.97, 22.397], [-21.43, -1.07, 22.397], [-20.65, -3.97, 22.397], [-24.365, -1.07, 22.397], [-23.585, -3.97, 22.397]]}, "work_of_adhesion_is_capped": "The calculated work to part is larger than the metal's own work of cohesion, so the work of adhesion is the latter. The work to part is the interface's, and a margin of under about 0.1 J/m² doesn't settle which would break first.", "notes_on_the_results": {"warnings": ["The first layer's atoms have moved sideways against one another by 1.0 Å in rms, so that layer has turned or rearranged under the rest of the film, and the results are for that structure. In PET-MAD this placing takes 2.06 J/m² to part, against a median of 2.03 for all 16.", "The ceramic's top, from which the height is taken, is at its highest Pd, and 0.20 Å above the bare face's. Of the atoms in its outer 1 Å, 5 of 6 Pd have risen by 0.16 to 0.27 Å and 2 of 4 Si have sunk by 0.15 to 0.20 Å. The rest have kept their heights within 0.1 Å.", "By PET-MAD's energies of known phases, these two would react, by 0.16 eV an atom. This is their contact before any new phase has grown."]}, "run_times": ["search of a film's placings with PET-MAD (94 atoms): 116 s on 16 vCPUs (AMD EPYC).", "r²SCAN+rVV10 relaxation of a slab, 5 runs (40 to 94 atoms): 54 to 360 s each on 16 vCPUs (AMD EPYC, Intel Xeon)."]}